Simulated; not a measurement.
{"formula": "LaMgAgZn", "space_group": "F-43m", "property": "plasma frequency and Fermi velocity", "method": {"name": "r²SCAN", "program": "The DFT code and BoltzTraP2 26.3.1", "known_error": "In our tests on 28 metals, its plasma frequencies missed the measured ones by 13% in the median and were mostly too high, most of all in the magnets Fe and FeSn, at 1.7 and 2.6 times the measured."}, "notes": ["BoltzTraP2 interpolated the bands from 511 irreducible k-points. The sums over the Fermi surface are at 300 K, without spin–orbit coupling. The plasma frequency is Drude's, unscreened. All electrons are taken to have one mean free path λ, which isn't calculated. Correlations that make electrons heavier are left out."], "values": {"plasma_frequency_eV": 3.68, "rms_fermi_velocity_1e5_m_per_s": 5.01, "resistivity_times_mean_free_path_1e-16_ohm_m2": 19.2}, "structure": {"cell": {"a": 7.148}, "sites": [["La", "4a", 0, 0, 0], ["Mg", "4b", 0.5, 0.5, 0.5], ["Ag", "4c", 0.25, 0.25, 0.25], ["Zn", "4d", 0.75, 0.75, 0.75]], "relaxed_in": "r²SCAN", "starting_structure": "a calculated one from the Alexandria database"}, "ground_state": {"method": "r²SCAN", "program": "dft", "energy_above_hull_meV_per_atom": 5, "magnetic_order": "none"}, "notes_on_the_results": {"notes": ["On their own k-mesh, these sums have 0.47 states per eV and atom at the Fermi level."]}, "run_times": {"this_property": ["r²SCAN single point with band energies, 7 runs (4 atoms, 8×8×8 k-mesh): from 8 s (bands at 35 k-points) to 22 s (bands at 320 k-points) on 4 vCPUs (AMD EPYC), summing to 1.9 min.", "BoltzTraP2, band interpolation and Boltzmann transport, 4 runs (4 atoms, 3 bands): from 8 s (84 irreducible k-points) to 11 s (511 irreducible k-points) on 4 vCPUs (AMD EPYC), summing to 38 s.", "Together these used 10 vCPU-minutes."]}}